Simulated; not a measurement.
{"formula": "RbNa2RhH6", "space_group": "P-3m1", "property": "effective masses", "method": {"name": "r²SCAN without spin–orbit coupling or phonons, as the bare bands' conductivity masses, averaged over each edge's carriers at 300 K", "program": "The DFT code and BoltzTraP2 26.3.1"}, "notes": ["A carrier's mass is the harmonic mean over directions.", "The distance to the next band is the least at one k-point, among the states within 0.1 eV of the edge.", "The remaining notes are on the crystal's structure and ground state.", "The gap in r²SCAN is typically 20 to 30% too narrow, by our tests."], "caution": "Some of these results are doubtful; see the notes after them.", "structure": {"cell": {"a": 5.302, "c": 6.966}, "sites": [["Rb", "1a", 0, 0, 0], ["Na", "2d", "1/3", "2/3", 0.4345], ["Rh", "1b", 0, 0, 0.5], ["H", "6i", 0.1447, 0.8553, 0.6434]], "relaxed_in": "r²SCAN", "starting_structure": "a calculated one from the Alexandria database"}, "values": {"electron_mass_mₑ": 0.65, "electron_masses_by_direction_mₑ": {"in the ab plane": 0.65, "along c": 0.63}, "electron_density_of_states_mass_mₑ": 0.63, "effective_density_of_conduction_states_at_300_K_per_cm3": 1.3e+19, "conduction_bottom_at": "Γ", "distance_to_the_next_conduction_band_eV": 2.44, "hole_mass_mₑ": 21, "hole_masses_by_direction_mₑ": {"in the ab plane": 30, "along c": 13}, "hole_density_of_states_mass_mₑ": 34, "effective_density_of_valence_states_at_300_K_per_cm3": 4.9e+21, "valence_top_at": "L", "distance_to_the_next_valence_band_eV": 0.0}, "ground_state": {"method": "r²SCAN", "program": "dft", "energy_above_hull_meV_per_atom": 41, "magnetic_order": "none"}, "notes_on_the_results": {"notes": ["HSE06 puts the valence top at Γ, so the holes' masses may differ from these.", "With spin–orbit coupling the valence top is at H, so the holes' masses may differ from these."], "on_the_method": {"known_error": "We have no test on bands as narrow as its holes', whose masses depend strongly on the functional, and whose real carriers often hop as small polarons."}}, "run_times": {"this_property": ["r²SCAN single point with band energies, 2 runs (10 atoms, 72 k-points): 9 s (bands at 50 k-points) and 12 s (bands at 78 k-points) on 4 vCPUs (Intel Xeon).", "r²SCAN single point with band energies, 3 runs (10 atoms, 72 k-points): from 6 s (bands at 320 k-points) to 7 s (bands at 264 k-points) on 16 vCPUs (Intel Xeon), summing to 19 s.", "BoltzTraP2, band interpolation and Boltzmann transport (10 atoms, 6 bands, 352 irreducible k-points): 8 s on 4 vCPUs (Intel Xeon).", "Together these used 7.0 vCPU-minutes."]}}